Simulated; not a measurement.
{"formula": "HgIn2Se4", "space_group": "I-4", "property": "the band gap in LAK, TASK, mTASK or HLE17, semilocal stand-ins for a hybrid", "method": {"name": "a meta-GGA made for gaps, starting from the crystal as relaxed in r²SCAN+rVV10", "program": "VASP 6.6.1", "settings": {"functional": "TASK"}, "run_in": "TASK", "in_general": "Each meta-GGA is self-consistent on the ground state's structure and magnetic order, without spin–orbit coupling. In our tests against measured gaps, mean errors for s–p semiconductors and wide-gap insulators were: TASK +0.1 and −0.5 eV, mTASK +0.4 and +0.5, LAK −0.2 and −2.4, HLE17 −0.3 and −1.7, and r²SCAN −0.6 and −2.5. All were low for oxides with empty d shells, and TASK averaged −0.7 in oxides and fluorides. VASP gives the levels, and our own scripts find the band edges. Any check in GPAW calls Libxc through a wrapper of our own for LAK and HLE17, and makes some of its PAW files afresh."}, "values": {"band_gap_in_TASK_in_eV": 1.69, "excess_of_the_least_direct_gap_over_the_band_gap_in_TASK_in_eV": 0}, "structure": {"cell": {"a": 5.877, "c": 11.575}, "sites": [["Hg", "2a", 0, 0, 0], ["In", "2b", 0, 0, 0.5], ["In", "2c", 0, 0.5, 0.25], ["Se", "8g", 0.2217, 0.2674, 0.639]], "relaxed_in": "r²SCAN+rVV10", "starting_structure": "a measured one from the Crystallography Open Database"}, "notes_on_the_results": {"notes": ["Band gap in TASK, by VASP, on the structure that r²SCAN+rVV10 gave: 1.69 eV, direct, at Γ.", "Band gap in r²SCAN+rVV10 itself, by our DFT code in the ground state: 1.00 eV, direct, at Γ."]}, "run_times": {"this_calculation": ["VASP, TASK ground state and band-edge search (7 atoms, 5×5×5 k-mesh): 3.4 min on 16 vCPUs (Intel Xeon)."]}}